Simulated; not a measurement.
{"formula": "BaPt6Al12", "space_group": "R-3m", "property": "plasma frequency and Fermi velocity", "method": {"name": "r²SCAN", "program": "The DFT code and BoltzTraP2 26.3.1", "known_error": "In our tests on 28 metals, its plasma frequencies missed the measured ones by 13% in the median and were mostly too high, most of all in the magnets Fe and FeSn, at 1.7 and 2.6 times the measured."}, "notes": ["BoltzTraP2 interpolated the bands from 4237 irreducible k-points. The sums over the Fermi surface are at 300 K, without spin–orbit coupling. The plasma frequency is Drude's, unscreened. All electrons are taken to have one mean free path λ, which isn't calculated. Correlations that make electrons heavier are left out."], "structure": {"cell": {"a": 11.489, "c": 8.677}, "sites": [["Ba", "3a", 0, 0, 0], ["Pt", "18h", 0.1417, 0.8583, 0.5875], ["Al", "18g", 0.3818, 0, 0.5], ["Al", "18h", 0.0877, 0.9123, 0.325]], "relaxed_in": "r²SCAN", "starting_structure": "a calculated one from the Alexandria database"}, "values": {"plasma_frequency_eV": 1.93, "rms_fermi_velocity_1e5_m_per_s": 3.82, "resistivity_times_mean_free_path_1e-16_ohm_m2": 56.1, "lowest_plasma_frequency_eV": 1.57, "highest_plasma_frequency_eV": 2.49, "resistivity_times_mean_free_path_along_best_axis_1e-16_ohm_m2": 35.3, "resistivity_times_mean_free_path_along_worst_axis_1e-16_ohm_m2": 79.6}, "ground_state": {"method": "r²SCAN", "program": "dft", "energy_above_hull_meV_per_atom": 59, "magnetic_order": "none"}, "notes_on_the_results": {"notes": ["The plasma frequency is 1.57 eV in the ab plane and 2.49 along c, with a root mean square of 1.93. On their own k-mesh, these sums have 0.17 states per eV and atom at the Fermi level.", "The resistivity times λ is 79.6 × 10⁻¹⁶ Ω m² in the ab plane and 35.3 along c, with a harmonic mean of 56.1."]}, "run_times": {"this_property": ["r²SCAN single point with band energies, 15 runs (19 atoms, 175 k-points): from 11 s (bands at 34 k-points) to 83 s (bands at 1,059 k-points) on 16 vCPUs (AMD EPYC), summing to 11 min.", "BoltzTraP2, band interpolation and Boltzmann transport, 5 runs (19 atoms): from 3 s (4 bands, 34 irreducible k-points) to 12 s (6 bands, 1,335 irreducible k-points) on 4 vCPUs (Intel Xeon), summing to 27 s.", "BoltzTraP2, band interpolation and Boltzmann transport (19 atoms, 6 bands, 4,237 irreducible k-points): 84 s on 32 vCPUs (AMD EPYC).", "Together these used 3.7 vCPU-hours."]}}